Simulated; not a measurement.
{"formula": "TeO2", "space_group": "C2", "property": "surface energy and band edges", "of": {"face": "(1 1 -1)", "terminations": ["Te, with O at 0.24 Å, half a plane of O at 0.52 Å and O at 1.86 Å beneath it as cut", "half a plane of O, with Te at 1.35 Å beneath it as cut"]}, "method": {"name": "r²SCAN on a slab", "program": "dft"}, "notes": ["The cut isn't flat, but goes round some atoms.", "The cut breaks 6.8 Te–O (1.97 to 2.44 Å) bonds per nm², for the two new faces together.", "The slab's two sides differ, so its energy and stress are their means, and any pair of numbers is in the order of the terminations.", "The slab is bare and stoichiometric. A learned potential (PET-OMat) chose its cut.", "The values leave out spin–orbit coupling.", "The remaining notes are on the crystal's structure and ground state.", "The gap in r²SCAN is typically 20 to 30% too narrow, by our tests."], "caution": "Some of these results are doubtful; see the notes after them.", "structure": {"cell": {"a": 7.683, "b": 4.657, "c": 5.363, "beta": 95.55}, "sites": [["Te", "4c", 0.1365, 0, 0.2728], ["O", "2a", 0, 0.7901, 0], ["O", "2b", 0, 0.7952, 0.5], ["O", "4c", 0.1959, 0.214, 0.6871]], "relaxed_in": "r²SCAN", "starting_structure": "a calculated one from the Alexandria database", "slab": {"atoms": 42, "thickness_A": 22.9, "surface_cell": {"a": 4.49, "b": 6.71, "gamma": 75.9}}}, "values": {"mean_surface_energy_J_per_m2": null, "ionisation_energy_eV": null, "electron_affinity_eV": null}, "ground_state": {"method": "r²SCAN", "program": "dft", "energy_above_hull_meV_per_atom": 35, "magnetic_order": "none"}, "notes_on_the_results": {"notes": ["As cut, the slab has an electric field inside, from a polar cut or from charge that passes between its sides, and it wasn't relaxed. Another termination of this face needn't have one. Such a field tilts a slab's levels, and makes its energy depend on its thickness. So its figures are unreliable, and none is given as a value.", "The remaining notes are on the crystal's structure and ground state.", "The crystal lies 35 meV per atom above another structure of this formula, a measured one (COD 1520934) in space group P2_12_12_1.", "Another structure of this formula, a measured one (COD 1530871) in space group P4_32_12, lies 34 meV per atom below the crystal."], "on_the_method": {"known_error": "None applies, since it gives no value."}}, "run_times": {"this_property": ["The learned potential PET-OMat, first guess at the structure, which DFT may not use (6 atoms): 8 s on 4 vCPUs (Intel Xeon).", "The learned potential PET-OMat, screening and relaxations of candidate slabs, 4 runs (at most 128 atoms): from 76 s (1 face) to 4.9 min (12 faces) on 16 vCPUs, summing to 10 min.", "r²SCAN relaxation in a fixed cell, 4 runs (12 k-points, cell with vacuum): from 18 s (36 atoms, 7 steps) to 58 s (36 atoms, 10 steps) on 16 vCPUs, summing to 2.3 min.", "r²SCAN single point, 7 runs: from 11 s (6 atoms, 140 k-points) to 40 s (24 atoms, 20 k-points, cell with vacuum) on 4 vCPUs (Intel Xeon), summing to 2.5 min.", "r²SCAN single point, 9 runs: from 11 s (48 atoms, 15 k-points, cell with vacuum) to 3.5 min (42 atoms, 117 k-points, cell with vacuum) on 16 vCPUs, summing to 9.3 min.", "r²SCAN single point with band energies, 2 runs (cell with vacuum): 30 s (36 atoms, 20 k-points, bands at 28 k-points) and 34 s (48 atoms, 15 k-points, bands at 22 k-points) on 16 vCPUs (AMD EPYC).", "r²SCAN single point with band energies, 2 runs (6 atoms, 75 k-points, bands at 1 k-point): 6 s each on 4 vCPUs (Intel Xeon).", "HSE06 single point with band energies (6 atoms, 75 k-points, bands at 2 k-points): 6 s on 16 vCPUs (AMD EPYC).", "HSE06 single point, 2 runs (cell with vacuum): 27 s (24 atoms, 9 k-points) and 75 s (36 atoms, 6 k-points) on 16 vCPUs (Intel Xeon).", "Together these used 6.9 vCPU-hours.", "These runs were for 4 cuts of its faces together."]}}